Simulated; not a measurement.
{"series": "on α-cristobalite SiO₂(101) with 4.9 single silanols per nm²: first MCl₅ binds at O–H and loses Cl as HCl; and in this step BH₃ monomer swaps H for the grafted group's Cl", "what_changes": "the central atom M", "about": "These values are gathered from the members' own records, and the series may have further members that aren't given here. A pair of members is compared in the methods that have both. The methods disagree on it if two put it in opposite orders, each by more than any stated margin, and it's otherwise too close to tell if one is within that margin. Signs are counted likewise. A percentage is null where the mean size is within the margin. Agreement between methods doesn't show that they're right.", "quantities": [{"quantity": "the barrier from the lowest earlier minimum on the surface to the saddle, in eV"}, {"quantity": "the largest rise on the whole way from the reactants to the products, any desorption included, in eV", "methods_and_checks": [{"for": ["Mo", "W"], "about": "Plane-wave PAW DFT on slabs in the DFT code, with no zero-point terms. A learned potential proposed the structures, r²SCAN+rVV10 converged them, and any other method is a single point on those. This sort of step hasn't been checked against measurements. Where 17 of our saddles' energies from the gas were set against experiments, mostly for small molecules on silicon and metals, r²SCAN+rVV10 was off by 0.38 eV on average (70% of their mean size), and too low in 16. On the same structures the error was 0.30 eV (55%) in rev-vdW-DF2, 0.28 eV (51%) in RPBE. RPBE has no dispersion term, so can put a state that dispersion binds, as it does a large adsorbed molecule, far too high. The methods' agreement is therefore also counted without it. A value “on a cluster” is a hybrid's on the slab, corrected to the named method on a cluster that is cut from it, and so isn't independent of that hybrid's."}, {"for": ["Ta"], "about": "Plane-wave PAW DFT on slabs in the DFT code, with no zero-point terms. A learned potential proposed the structures, r²SCAN+rVV10 converged them, and any other method is a single point on those. This sort of step hasn't been checked against measurements. Where 17 of our saddles' energies from the gas were set against experiments, mostly for small molecules on silicon and metals, r²SCAN+rVV10 was off by 0.38 eV on average (70% of their mean size), and too low in 16. On the same structures the error was 0.30 eV (55%) in rev-vdW-DF2, 0.28 eV (51%) in RPBE. RPBE has no dispersion term, so can put a state that dispersion binds, as it does a large adsorbed molecule, far too high. The methods' agreement is therefore also counted without it."}], "members": [{"member": "Mo", "r²SCAN+rVV10": 1.01, "CCSD(T) on a cluster": 0.74, "HSE06-D3(BJ)": 0.88, "rev-vdW-DF2": 0.94, "RPBE": 0.74, "ωB97M-V on a cluster": 0.72}, {"member": "Ta", "note": "Its own record lists a doubt.", "r²SCAN+rVV10": 1.44, "HSE06-D3(BJ)": 1.3, "rev-vdW-DF2": 1.32, "RPBE": 0.77, "ωB97M-V": 1.27}, {"member": "W", "note": "Its own record lists a doubt.", "r²SCAN+rVV10": 1.13, "HSE06-D3(BJ)": 1.04, "rev-vdW-DF2": 1.04, "RPBE": 0.73, "ωB97M-V on a cluster": 0.88}], "agreement": {"margin": 0.03, "all methods but CCSD(T) on a cluster and RPBE and ωB97M-V on a cluster": {"on_each_member's_sign": {"agree": 3, "disagree": 0}, "on_each_pair's_order": {"agree": 3, "disagree": 0}}, "all methods": {"on_each_member's_sign": {"agree": 3, "disagree": 0}, "on_each_pair's_order": {"agree": 1, "disagree": 0, "too_close_to_tell": 2}}, "HSE06-D3(BJ) against r²SCAN+rVV10": {"on_each_member's_sign": {"agree": 3, "disagree": 0}, "on_each_pair's_order": {"agree": 3, "disagree": 0}, "mean_difference": -0.12, "mean_absolute_difference_as_percent_of_the_mean_size": 10.1, "mean_absolute_difference_in_changes_between_members_as_percent_of_their_mean_size": 11.6}, "rev-vdW-DF2 against r²SCAN+rVV10": {"on_each_member's_sign": {"agree": 3, "disagree": 0}, "on_each_pair's_order": {"agree": 3, "disagree": 0}, "mean_difference": -0.0933, "mean_absolute_difference_as_percent_of_the_mean_size": 7.8, "mean_absolute_difference_in_changes_between_members_as_percent_of_their_mean_size": 11.6}, "RPBE against r²SCAN+rVV10": {"on_each_member's_sign": {"agree": 3, "disagree": 0}, "on_each_pair's_order": {"agree": 1, "disagree": 0, "too_close_to_tell": 2}, "mean_difference": -0.447, "mean_absolute_difference_as_percent_of_the_mean_size": 37.4, "mean_absolute_difference_in_changes_between_members_as_percent_of_their_mean_size": 93.0}, "ωB97M-V on a cluster against r²SCAN+rVV10": {"on_each_member's_sign": {"agree": 2, "disagree": 0}, "on_each_pair's_order": {"agree": 1, "disagree": 0}, "mean_difference": -0.27, "mean_absolute_difference_as_percent_of_the_mean_size": 25.2, "mean_absolute_difference_in_changes_between_members_as_percent_of_their_mean_size": 33.3}}}, {"quantity": "the saddle's energy from the gas, in eV"}, {"quantity": "the adsorption energy, in eV", "methods_and_checks": [{"for": ["Mo", "W"], "about": "Plane-wave PAW DFT on slabs in the DFT code, with no zero-point terms. A learned potential proposed the structures, r²SCAN+rVV10 converged them, and any other method is a single point on those. This sort of step hasn't been checked against measurements. Where 17 of our saddles' energies from the gas were set against experiments, mostly for small molecules on silicon and metals, r²SCAN+rVV10 was off by 0.38 eV on average (70% of their mean size), and too low in 16. On the same structures the error was 0.30 eV (55%) in rev-vdW-DF2, 0.28 eV (51%) in RPBE. RPBE has no dispersion term, so can put a state that dispersion binds, as it does a large adsorbed molecule, far too high. The methods' agreement is therefore also counted without it. A value “on a cluster” is a hybrid's on the slab, corrected to the named method on a cluster that is cut from it, and so isn't independent of that hybrid's."}, {"for": ["Ta"], "about": "Plane-wave PAW DFT on slabs in the DFT code, with no zero-point terms. A learned potential proposed the structures, r²SCAN+rVV10 converged them, and any other method is a single point on those. This sort of step hasn't been checked against measurements. Where 17 of our saddles' energies from the gas were set against experiments, mostly for small molecules on silicon and metals, r²SCAN+rVV10 was off by 0.38 eV on average (70% of their mean size), and too low in 16. On the same structures the error was 0.30 eV (55%) in rev-vdW-DF2, 0.28 eV (51%) in RPBE. RPBE has no dispersion term, so can put a state that dispersion binds, as it does a large adsorbed molecule, far too high. The methods' agreement is therefore also counted without it."}], "members": [{"member": "Mo", "r²SCAN+rVV10": -1.03, "CCSD(T) on a cluster": -0.93, "HSE06-D3(BJ)": -1.03, "rev-vdW-DF2": -0.94, "RPBE": -0.48, "ωB97M-V on a cluster": -0.9}, {"member": "Ta", "note": "Its own record lists a doubt.", "r²SCAN+rVV10": -0.87, "HSE06-D3(BJ)": -0.93, "rev-vdW-DF2": -0.84, "RPBE": -0.45, "ωB97M-V": -0.78}, {"member": "W", "note": "Its own record lists a doubt. In its adsorbed state a bond of the surface's own has already changed.", "r²SCAN+rVV10": -0.98, "HSE06-D3(BJ)": -1.11, "rev-vdW-DF2": -0.94, "RPBE": -0.91, "ωB97M-V on a cluster": -0.89}], "agreement": {"margin": 0.03, "all methods but CCSD(T) on a cluster and RPBE and ωB97M-V on a cluster": {"on_each_member's_sign": {"agree": 3, "disagree": 0}, "on_each_pair's_order": {"agree": 2, "disagree": 1}}, "all methods": {"on_each_member's_sign": {"agree": 3, "disagree": 0}, "on_each_pair's_order": {"agree": 1, "disagree": 1, "too_close_to_tell": 1}}, "HSE06-D3(BJ) against r²SCAN+rVV10": {"on_each_member's_sign": {"agree": 3, "disagree": 0}, "on_each_pair's_order": {"agree": 2, "disagree": 1}, "mean_difference": -0.0633, "mean_absolute_difference_as_percent_of_the_mean_size": 6.6, "mean_absolute_difference_in_changes_between_members_as_percent_of_their_mean_size": 81.3}, "rev-vdW-DF2 against r²SCAN+rVV10": {"on_each_member's_sign": {"agree": 3, "disagree": 0}, "on_each_pair's_order": {"agree": 2, "disagree": 0, "too_close_to_tell": 1}, "mean_difference": 0.0533, "mean_absolute_difference_as_percent_of_the_mean_size": 5.6, "mean_absolute_difference_in_changes_between_members_as_percent_of_their_mean_size": 37.5}, "RPBE against r²SCAN+rVV10": {"on_each_member's_sign": {"agree": 3, "disagree": 0}, "on_each_pair's_order": {"agree": 1, "disagree": 1, "too_close_to_tell": 1}, "mean_difference": 0.347, "mean_absolute_difference_as_percent_of_the_mean_size": 36.1, "mean_absolute_difference_in_changes_between_members_as_percent_of_their_mean_size": 300.0}, "ωB97M-V on a cluster against r²SCAN+rVV10": {"on_each_member's_sign": {"agree": 2, "disagree": 0}, "on_each_pair's_order": {"agree": 0, "disagree": 0, "too_close_to_tell": 1}, "mean_difference": 0.11, "mean_absolute_difference_as_percent_of_the_mean_size": 10.9, "mean_absolute_difference_in_changes_between_members_as_percent_of_their_mean_size": 80.0}}}, {"quantity": "the reaction energy, in eV", "methods_and_checks": [{"for": ["Mo", "W"], "about": "Plane-wave PAW DFT on slabs in the DFT code, with no zero-point terms. A learned potential proposed the structures, r²SCAN+rVV10 converged them, and any other method is a single point on those. This sort of step hasn't been checked against measurements. Where 17 of our saddles' energies from the gas were set against experiments, mostly for small molecules on silicon and metals, r²SCAN+rVV10 was off by 0.38 eV on average (70% of their mean size), and too low in 16. On the same structures the error was 0.30 eV (55%) in rev-vdW-DF2, 0.28 eV (51%) in RPBE. RPBE has no dispersion term, so can put a state that dispersion binds, as it does a large adsorbed molecule, far too high. The methods' agreement is therefore also counted without it. A value “on a cluster” is a hybrid's on the slab, corrected to the named method on a cluster that is cut from it, and so isn't independent of that hybrid's."}, {"for": ["Ta"], "about": "Plane-wave PAW DFT on slabs in the DFT code, with no zero-point terms. A learned potential proposed the structures, r²SCAN+rVV10 converged them, and any other method is a single point on those. This sort of step hasn't been checked against measurements. Where 17 of our saddles' energies from the gas were set against experiments, mostly for small molecules on silicon and metals, r²SCAN+rVV10 was off by 0.38 eV on average (70% of their mean size), and too low in 16. On the same structures the error was 0.30 eV (55%) in rev-vdW-DF2, 0.28 eV (51%) in RPBE. RPBE has no dispersion term, so can put a state that dispersion binds, as it does a large adsorbed molecule, far too high. The methods' agreement is therefore also counted without it."}], "members": [{"member": "Mo", "r²SCAN+rVV10": -0.02, "CCSD(T) on a cluster": -0.19, "HSE06-D3(BJ)": -0.16, "rev-vdW-DF2": 0.0, "RPBE": -0.26, "ωB97M-V on a cluster": -0.25}, {"member": "Ta", "note": "Its own record lists a doubt. In RPBE another of its products lies lower.", "r²SCAN+rVV10": 0.35, "HSE06-D3(BJ)": 0.24, "rev-vdW-DF2": 0.29, "RPBE": -0.04, "ωB97M-V": 0.3}, {"member": "W", "note": "Its own record lists a doubt. In HSE06-D3(BJ) and RPBE another of its products lies lower.", "r²SCAN+rVV10": 0.07, "HSE06-D3(BJ)": 0.0, "rev-vdW-DF2": 0.06, "RPBE": -0.18}], "agreement": {"margin": 0.03, "all methods but CCSD(T) on a cluster and RPBE and ωB97M-V on a cluster": {"on_each_member's_sign": {"agree": 1, "disagree": 0, "too_close_to_tell": 2}, "on_each_pair's_order": {"agree": 3, "disagree": 0}}, "all methods": {"on_each_member's_sign": {"agree": 0, "disagree": 2, "too_close_to_tell": 1}, "on_each_pair's_order": {"agree": 3, "disagree": 0}}, "HSE06-D3(BJ) against r²SCAN+rVV10": {"on_each_member's_sign": {"agree": 1, "disagree": 0, "too_close_to_tell": 2}, "on_each_pair's_order": {"agree": 3, "disagree": 0}, "mean_difference": -0.107, "mean_absolute_difference_as_percent_of_the_mean_size": 72.7, "mean_absolute_difference_in_changes_between_members_as_percent_of_their_mean_size": 18.9}, "rev-vdW-DF2 against r²SCAN+rVV10": {"on_each_member's_sign": {"agree": 2, "disagree": 0, "too_close_to_tell": 1}, "on_each_pair's_order": {"agree": 3, "disagree": 0}, "mean_difference": -0.0167, "mean_absolute_difference_as_percent_of_the_mean_size": 20.5, "mean_absolute_difference_in_changes_between_members_as_percent_of_their_mean_size": 21.6}, "RPBE against r²SCAN+rVV10": {"on_each_member's_sign": {"agree": 0, "disagree": 2, "too_close_to_tell": 1}, "on_each_pair's_order": {"agree": 3, "disagree": 0}, "mean_difference": -0.293, "mean_absolute_difference_as_percent_of_the_mean_size": 200.0, "mean_absolute_difference_in_changes_between_members_as_percent_of_their_mean_size": 40.5}}}]}